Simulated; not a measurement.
{"formula": "BaSr5Zn4", "space_group": "P4/mmm", "property": "Bader charges", "method": {"name": "r²SCAN, with Bader's analysis of the density", "program": "our DFT code", "known_error": "In our tests on over 100 crystals, our DFT code's and VASP's mean charges of an element differed by 0.01 e in the median, and by about 0.3 e at most, in perchlorates, where our DFT code's match a calculation with all the electrons."}, "notes": ["Sites are numbered by element in the order of the structure's list, and are given only where an element's atoms differ by 0.05 e or more.", "A Bader charge is not an oxidation state: in a salt it's usually smaller, and in an alloy it also counts how the atoms share the space.", "Our own script averages the atoms' charges, and gives any maximum of the density on a bond between two like atoms of a non-metal or metalloid to those atoms."], "caution": "Some of these results are doubtful; see the notes after them.", "structure": {"cell": {"a": 3.942, "c": 22.458}, "sites": [["Ba", "1a", 0, 0, 0], ["Sr", "1d", 0.5, 0.5, 0.5], ["Sr", "2h", 0.5, 0.5, 0.1596], ["Sr", "2h", 0.5, 0.5, 0.3288], ["Zn", "2g", 0, 0, 0.2414], ["Zn", "2g", 0, 0, 0.4153]], "relaxed_in": "r²SCAN", "starting_structure": "a calculated one from the Alexandria database"}, "values": {"mean_charges_e": null}, "ground_state": {"method": "r²SCAN", "program": "our DFT code", "energy_above_hull_meV_per_atom": 38, "magnetic_order": "ferromagnetic", "kind_of_order_is_decided_in_this_method": false}, "notes_on_the_results": {"notes": ["A run for this analysis departs from the ground state's: a moment differs by 0.31 μB. So one of the two isn't converged, or they are in different states. For that reason its figures, which follow, don't count as the crystal's values.", "Bader charges, in e, as each element's mean: Ba −0.09, Sr +1.12 and Zn −1.38.", "Where an element's atoms differ, their charges by site are: Sr1 +1.23, Sr2 +0.94, Sr3 +1.24, Zn1 −1.51 and Zn2 −1.25.", "The atoms' regions have mean volumes, in Å³, of: Ba 59.9, Sr 25.8 and Zn 40.0.", "The remaining notes are on the crystal's structure and ground state.", "The magnetic order is undecided, since the lowest states are too close to rank with confidence. DFT often gives a metal weak moments that the real one lacks, so this one's may not be real."]}, "run_times": {"this_property": ["Our DFT code, r²SCAN single point with Bader charges, 2 runs (10 atoms, 324 k-points, spin-polarised): 48 to 49 s each on 16 vCPUs (AMD EPYC)."]}}